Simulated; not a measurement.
{"formula": "Pa(HPO3)2", "space_group": "P-3m1", "property": "refractive index and optical absorption", "method": {"name": "r²SCAN+rVV10 by independent particles, moved to HSE06's gap, without excitons, local fields, phonons or spin–orbit coupling", "program": "dft", "known_error": "We have no test on magnets, and in our tests on 54 other crystals with direct gaps over 1.2 eV, it missed the refractive index measured below the gap by 3% on average."}, "notes": ["Spin–orbit coupling, which is left out, splits a partly filled f shell, and may change the gap and this spectrum markedly.", "The onsets share the error of HSE06's gap. We have no test on such magnets, and in our tests on four magnetic dioxides of actinides HSE06 missed the measured gap by 0.3 eV on average.", "The remaining notes are on the crystal's structure and ground state.", "Few compounds of Pa have been made, so a missing competing phase is likelier than usual.", "A partly filled 5f shell has several states in r²SCAN, and a calculation can end in one that is up to 0.1 eV per atom above the lowest, with another gap and another ranking of the magnetic orders.", "r²SCAN puts the filled 5f levels of protactinium too high and the empty ones too low, so the real gap may be much wider than r²SCAN's, as it was by 1.5 to 2 eV in our tests of three dioxides.", "With spin–orbit coupling a gap in r²SCAN+rVV10 is usually too narrow, so it needn't be nearer the real one than the gap without.", "r²SCAN+rVV10 can choose the wrong magnetic order, or give one to a crystal that really has none."], "caution": "Some of these results are doubtful; see the notes after them.", "values": {"refractive_index_at_long_wavelengths": 1.65, "electronic_permittivity": 2.71, "refractive_index_at_589_nm": 1.66, "refractive_index_at_589_nm_by_polarisation": {"across c": 1.68, "along c": 1.63}, "birefringence_at_long_wavelengths": 0.054, "birefringence_at_589_nm": 0.056, "abbe_number": 59, "onset_of_direct_absorption_at_1_per_μm_eV": 5.16, "onset_above_band_gap_eV": 1.62, "onset_of_direct_absorption_at_10_per_μm_eV": 7.78, "direct_absorption_at_589_nm_per_μm": 0, "efficiency_of_an_ideal_solar_cell_0.5_μm_thick_by_direct_absorption_percent": 0.3}, "structure": {"cell": {"a": 5.782, "c": 5.202}, "sites": [["Pa", "1a", 0, 0, 0], ["H", "2d", "1/3", "2/3", 0.4037], ["P", "2d", "1/3", "2/3", 0.6725], ["O", "6i", 0.1878, 0.8122, 0.7591]], "relaxed_in": "r²SCAN+rVV10", "starting_structure": "a calculated one, made by putting other elements into a structure from the Materials Project or the Crystallography Open Database and relaxing it with the learned potential PET-OMat"}, "ground_state": {"method": "r²SCAN+rVV10", "program": "dft", "energy_above_hull_meV_per_atom": 0, "magnetic_order": "ferromagnetic", "kind_of_order_is_decided_in_this_method": false}, "notes_on_the_results": {"notes": ["Every transition is moved up by 2.16 eV, which makes the least direct gap 3.54 eV, as in HSE06. That is also its band gap.", "The transition across r²SCAN+rVV10's least direct gap, at M, is forbidden or nearly so: its Kane energy 2|p|²/m is under 0.01 eV. No transition at that point up to 3.0 eV higher has a mean Kane energy of 1 eV.", "Direct absorption that is under 1 per μm, but can still matter in a thick piece, begins at the least direct gap of 3.54 eV.", "Some polarisation reaches 1 per μm at 3.88 eV, but from 3.94 to 4.79 eV none does, and only at 5.21 eV do they all. By axis, it is first reached at 5.21 eV across c and 3.88 eV along c. In between, the strongest absorption falls back to 0.00 per μm, at 4.30 eV.", "Up to 11 eV, the mean ε₂, smoothed by 0.1 eV, has peaks of 0.38 at 5.6 eV and 1.5 at 8.2 eV.", "The shift exceeds the gap that it corrects, so the strength of the absorption near the edge is uncertain. Where that absorption is strong, the index is uncertain too, even at long wavelengths. In a magnet one shift for all transitions is crude, and those within an ion's own shell, which colour many such crystals, are missing. Local fields would lower the index and the absorption most for light polarised perpendicular to its layers. In our tests on four layered semiconductors, that index less the one within the layers was 0.2 to 0.6 too high, so a large birefringence may be half the real one, and a small one many times too small or of the wrong sign. With Pa, spin–orbit coupling could lower the edge by anything from almost nothing to about 1.2 eV, and no value from this spectrum is corrected for that. If p, d or f levels of Pa form a band edge, spin–orbit coupling mixes them, which can brighten a weak or forbidden transition, though not one that parity forbids, and can shrink the spread between polarisations. r²SCAN+rVV10 misplaces the f levels of Pa, so the transitions from or to them are unreliable.", "A weaker band lies below the main absorption, and the onset at 1 per μm may be either's.", "The remaining notes are on the crystal's structure and ground state.", "The ground state's moments on protactinium are the spins alone, without the orbital moments that spin–orbit coupling brings. The real moments on protactinium, and their order, may be quite different, or they may vanish.", "The magnetic order is undecided, since the lowest states are too close to rank with confidence.", "The gap depends on the order: in r²SCAN+rVV10 and on the same k-points, another state, with opposed spins and no net moment, has a gap that is 0.09 eV wider."]}, "run_times": {"this_property": ["HSE06 single point with band energies, 2 runs (11 atoms, 48 k-points, bands at 2 k-points, spin-polarised): 22 to 41 s each on 16 vCPUs.", "PBEsol+U single point, 2 runs (11 atoms, 18 k-points, spin-polarised): 5 s each on 4 vCPUs (AMD EPYC).", "PBEsol+U search for the lowest filling of the orbitals (11 atoms, 18 k-points, spin-polarised, light settings): 3 s on 4 vCPUs (AMD EPYC).", "r²SCAN+rVV10 single point with independent-particle optics, 2 runs (11 atoms, 384 k-points, spin-polarised): 16 s (1 k-point for the optics, 27 empty bands) and 48 s (46 empty bands, k·p interpolation between the k-points) on 16 vCPUs.", "Together these used 35 vCPU-minutes."]}}